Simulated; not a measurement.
{"formula": "GeS2", "space_group": "I4_1/acd", "property": "point defect", "of": {"defect": "Cl on S's site", "site": ["S", "16d", 0, 0.25, 0.0137]}, "method": {"name": "r²SCAN+rVV10 supercell at one k-point, searched from several starting structures in PBEsol, corrected for its size, and set against HSE06's band edges", "program": "VASP 6.6.1, with our DFT code for the band edges and the permittivity, and pydefect 0.10.1 for the correction", "known_error": "Twenty donors' levels were 0.15 eV from measured ones on average, but the seven deeper than 0.1 eV were 0.4 off and the worst 1.4; formation energies were 0.5 eV off for Schottky and Frenkel pairs, nearly all in halides, and a like calculation of neutral oxygen vacancies was 0.8 eV off."}, "notes": ["Charges from +1 to −3 were calculated, in a supercell of 48 atoms whose images lie 11.0 Å apart. There, at one mean-value k-point, away from Γ, VASP relaxed 20 defect structures with PBEsol, and then, with r²SCAN+rVV10, the best at each charge that the defect held. A relaxation stops, often at its first step in the second functional, once it is predicted to gain under 4 meV more in the first or 8 meV in the second, and that gain is counted. One that runs out of steps may have up to 50 meV left. The size correction (after Kumagai and Oba) uses a static permittivity of 6.4 to 6.8 by axis. Of three sites it is on the one that is lowest at a charge of +1, by 0.04 and 0.18 eV in PBEsol. Its other charges were started only there, and on another site its levels may differ.", "The remaining notes are on the crystal's structure and ground state.", "The gap in r²SCAN+rVV10 is typically 20 to 30% too narrow, by our tests."], "caution": "Some of these results are doubtful; see the notes after them.", "values": {"host_band_gap_eV": 3.36, "stable_charges": [1, 0, -1], "transition_levels": [{"charges": "+1/0", "above_valence_band_eV": 1.94, "below_conduction_band_eV": 1.41}, {"charges": "0/-1", "above_valence_band_eV": 2.21, "below_conduction_band_eV": 1.15}], "formation_energy_with_fermi_level_at_valence_band_top_eV": {"+1": -0.67, "0": 1.27, "-1": 3.48, "-2": 7.06, "-3": 10.9}, "formation_energy_with_fermi_level_in_mid_gap_eV": 1.01, "growth_for_these_energies": {"favours_the_defect": "most", "chemical_potentials_from_elements_at_0_K_eV": {"Cl": -1.44, "S": -0.6}, "in_equilibrium_with": ["elemental Ge", "solid GeCl₄ from the Materials Project"]}, "unpaired_electrons": {"+1": 0, "0": 1, "-1": 0}, "capture_of_a_carrier": {"charge_before": 0, "captures": "hole", "zero_phonon_line_eV": 1.94, "relaxation_energy_eV": 0.96, "mean_phonon_energy_meV": 23, "huang_rhys_factor": 41.0, "classical_barrier_to_nonradiative_capture_eV": 0.25, "emission_peak_if_radiative_eV": 0.98, "emission_width_at_300_K_eV": 0.54}}, "structure": {"origin_choice": 2, "cell": {"a": 11.046, "c": 18.837}, "sites": [["Ge", "32g", 0.0943, 0.1247, 0.3109], ["S", "16d", 0, 0.25, 0.0137], ["S", "16e", 0.2125, 0, 0.25], ["S", "32g", 0.0307, 0.0136, 0.8759]], "relaxed_in": "r²SCAN+rVV10", "starting_structure": "a calculated one from the Materials Project"}, "ground_state": {"method": "r²SCAN+rVV10", "program": "our DFT code", "energy_above_hull_meV_per_atom": 0, "magnetic_order": "none"}, "notes_on_the_results": {"notes": ["Aligned by the mean electrostatic potential, HSE06's valence-band top lies 0.47 eV below r²SCAN+rVV10's, and its conduction-band bottom 0.31 eV above r²SCAN+rVV10's, whose gap is 2.58 eV with the supercell's settings. Unless it is said below, a deep level stays put while those edges move, so its depth changes by that edge's shift.", "At a charge of +1, it has 2 Ge at 2.37 to 2.40 Å, where S had 2 Ge at 2.23 Å. At a charge of 0, with one unpaired electron and 58% of the atoms' spin on one Ge and one S, it has 1 Ge at 2.22 Å, where S had 2 Ge at 2.23 Å (of which 1 Ge is now 2.85 Å away), and lies 0.5 Å off the site. At a charge of −1, it has 1 Ge at 2.24 Å, where S had 2 Ge at 2.23 Å (of which 1 Ge is now 3.10 Å away), and lies 0.9 Å off the site.", "At a charge of 0 the defect can capture a hole from the valence-band top, which frees 1.94 eV. The atoms then move, by 5.5 amu^½ Å in mass-weighted distance, and give 0.96 eV to phonons, so the emission peaks at 0.98 eV. Of that relaxation, 0.06 eV is the correction for the cell's size, mostly for the ions' polarisation beyond it. The motion and its forces are only those within the cell. By the forces that set off that motion, the phonons' mean energy is 23 meV, and so the Huang–Rhys factor is 41. That makes the band 0.35 eV wide at half its height in the cold, and 0.54 eV at 300 K. The two states' parabolas cross 0.25 eV up, which is the classical barrier to capture without light. Any error in HSE06's gap passes into these energies. Stiff modes rule the phonons' mean energy, so the Huang–Rhys factor is a lower bound. In our tests in GaN, this method's emission peaks were 0.15 to 0.9 eV too low.", "Cl₂ is taken as no richer than at 1000 K and 1 bar, and all else is at 0 K. With the Fermi level less than 0.67 eV above the valence-band top its energy is below zero, so it would form until it had pushed the Fermi level back.", "The size correction reaches 2.4 eV, so the energy at a charge of −3 is less sure. Only the nearest neighbours are listed, so longer bonds may be left out. HSE06 often makes so wide a gap too narrow, by a few tenths of an eV or, in the widest, by over 2 eV, so levels may lie further from one edge or both than is given, and one just inside the true gap may be missed. The edges' error also passes into the formation energies of charged states, and of those with a shallow or localised carrier.", "Another form of this crystal is 2 meV per atom lower, so this one may be unstable to a distortion that this supercell can't hold."]}, "run_times": {"this_property": ["Our DFT code, r²SCAN single point (48 atoms, 2×2×2 k-mesh): 22 s on 4 vCPUs (AMD EPYC).", "Our DFT code, r²SCAN single point (48 atoms, 32 k-points): 20 s on 16 vCPUs (AMD EPYC).", "Our DFT code, r²SCAN single point with band energies, 4 runs (48 atoms): from 15 s (16 k-points, bands at 4 k-points) to 40 s (2×2×2 k-mesh, bands at 31 k-points) on 16 vCPUs (AMD EPYC), summing to 99 s.", "Our DFT code, HSE06 single point with band energies (48 atoms, 9 k-points, bands at 2 k-points): 3.8 min on 32 vCPUs (AMD EPYC).", "Our DFT code, r²SCAN DFPT Γ-point phonons, permittivity and Born charges with their ground state (48 atoms, 16 k-points, further k-points of its own for the field's response): 4.5 min on 16 vCPUs (AMD EPYC).", "pydefect, finite-size charge corrections, 23 runs: 2 to 5 s each on 4 vCPUs, summing to 61 s.", "Its runs, timed or not, include those on the perfect crystal, and any on an element, but not those behind its hull of competing phases."]}}